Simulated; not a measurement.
{"formula": "YH2", "space_group": "Fm-3m", "property": "relaxed structure and ground state", "method": {"name": "PBE", "program": "VASP 6.6.1", "in_general": "The crystal is relaxed with density functional theory in VASP, a plane-wave PAW code, using PBE, a GGA functional, with spin. DFT starts from a learned potential's guess (PET-MAD or PET-OMat) where that lies near the starting structure, and from the starting structure too where the guess goes far. A few collinear magnetic orders are tried wherever a moment survives, and the relaxation keeps the starting symmetry unless such an order lowers it. All this is at 0 K, for perfectly ordered crystals, without zero-point energy, spin–orbit coupling, a Hubbard U or long-range dispersion forces. VASP gives the energies, forces and stresses, and our own optimiser moves the atoms and the cell, with the stress corrected for the finite cutoff."}, "values": {"volume_Å3_per_atom": 11.76, "density_g_per_cm3": 4.28, "formation_energy_eV_per_atom": -0.713, "band_gap_eV": 0.0, "magnetic_order": "none"}, "structure": {"cell": {"a": 5.206}, "sites": [["Y", "4a", 0, 0, 0], ["H", "8c", 0.25, 0.25, 0.25]], "relaxed_in": "PBE", "starting_structure": "a measured one from the Crystallography Open Database", "before_relaxation": {"space_group": "Fm-3m", "cell": {"a": 5.199}, "sites": [["Y", "4a", 0, 0, 0], ["H", "8c", 0.25, 0.25, 0.25]]}}, "measured": ["Measured at an unlisted temperature: a = 5.199 Å (Wyckoff, Crystal Structures, volume 1, 1963; COD 9009050). The relaxed volume is 0.4% larger."], "notes_on_the_results": {"notes": ["Relaxed YH₂: space group Fm-3m, 3 atoms in the primitive cell, 11.76 Å³ per atom, 4.28 g/cm³", "Neighbours: Y has 8 H at 2.25 Å and 12 Y at 3.68 Å [YH₈ cube]. H has 4 Y at 2.25 Å.", "Formation energy: −0.713 eV per atom, from hcp Y (space group P6_3/mmc) and H₂ molecules.", "Magnetism: no moments. No lower state came from starting with parallel spins. The first, coarse run had moments, which died in the relaxation.", "Band gap (PBE): none, so it is a metal. The density of states at the Fermi level, averaged over about 0.1 eV, is 0.23 per eV per atom."]}, "run_times": {"this_calculation": ["The learned potential PET-MAD, first guess at the structure, which DFT may not use (3 atoms): 15 s on 4 vCPUs (Intel Xeon).", "VASP, PBE single point, 3 runs (3 atoms, light settings): from 6 s (9×9×9 k-mesh) to 13 s (9×9×9 k-mesh, spin-polarised) on 16 vCPUs, summing to 27 s.", "The learned potential PET-OMat, finite-difference Hessian to precondition DFT's relaxation, 3 runs (3 atoms): 10 to 16 s each on 4 vCPUs (Intel Xeon), summing to 37 s.", "VASP, PBE relaxation, 3 runs (3 atoms, 2 steps): from 16 s to 19 s (both of those: 8×8×8 k-mesh, spin-polarised) on 16 vCPUs, summing to 51 s.", "VASP, PBE single point with band energies (3 atoms, 11×11×11 k-mesh, bands at 108 k-points): 11 s on 16 vCPUs (AMD EPYC).", "Together these used 27 vCPU-minutes."]}}